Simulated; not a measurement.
{"formula": "K2LiNp2S6", "space_group": "C2/m", "property": "orbital make-up of the electronic states", "method": {"name": "r²SCAN+rVV10, with Löwdin's projections of the states", "program": "our DFT code", "known_error": "In our tests on 61 crystals, our DFT code and VASP agreed within 0.05 eV on a centre and 1 point on a share nine times in ten, but another choice of orbitals often changes a share by 10 to 60% of itself, and typically moves a centre by 0.1 eV, or by 0.3 for an early metal's d and 0.7 for a metal's p."}, "notes": ["Our DFT code projects the states on free atoms' orbitals, made orthogonal by Löwdin's method, and our own script averages over energy, so counts and shares are approximate.", "A shell's centre is the mean energy of the middle 80% of its filled states, over all its element's atoms, and its marks are the means around their 10% and 90% points. Its count includes its share of the bonds, so a formally empty shell has one too.", "Energies are from the valence-band top, and states are counted down to −12 eV, or −17 for K 3p, Np 6d and S 3p. A shell may have gaps between its marks, so its centre is a mean and needn't be a level. Weight in a distant band can pull a mark far out, and the centre too.", "In reality the 5f states of Np are much changed by spin–orbit coupling and by correlation, which are left out, so their figures are only a rough guide.", "The shares of the highest filled and the lowest empty state are means over any states that are degenerate with them. Those within 0.3 eV can differ, since a flatter band nearby can outweigh that state.", "The rest of the states lies in shells that aren't named, such as most elements' outer s, or in no orbital, as between the atoms. Most metals' empty p shells aren't projected on, so their neighbours' counts and shares take in part of that weight.", "The d shell of Np is wide enough to take in part of the neighbours' states, so its weight in the filled states can be too high.", "The remaining notes are on the crystal's structure and ground state.", "A partly filled 5f shell has several states in r²SCAN, and a calculation can end in one that is up to 0.1 eV per atom above the lowest, with another gap and another ranking of the magnetic orders.", "The ground state's moments on neptunium are the spins alone, without the orbital moments that spin–orbit coupling brings. The real moments on neptunium, and their order, may be quite different, or they may vanish.", "r²SCAN puts the filled 5f levels of neptunium too high and the empty ones too low, so the real gap may be much wider than r²SCAN's.", "r²SCAN+rVV10 can choose the wrong magnetic order, or give one to a crystal that really has none."], "values": {"filled_shells": {"K 3p": {"electrons_per_atom": 6.0, "centre_eV": -13.38, "lower_mark_eV": -13.5, "upper_mark_eV": -13.1}, "Np 6d": {"electrons_per_atom": 2.5, "centre_eV": null, "lower_mark_eV": null, "upper_mark_eV": -1.8}, "Np 5f": {"electrons_per_atom": 3.9, "centre_eV": -1.08, "lower_mark_eV": -2.2, "upper_mark_eV": -0.3}, "S 3p": {"electrons_per_atom": 4.6, "centre_eV": -2.09, "lower_mark_eV": -3.3, "upper_mark_eV": -1.1}}, "shares_within_0.3_eV_of_the_valence_band_top_percent": {"Np 5f": 62, "S 3p": 30, "Np 6d": 5, "the rest": 3}, "shares_within_0.3_eV_of_the_conduction_band_bottom_percent": {"Np 5f": 72, "S 3p": 24, "Np 6d": 2, "the rest": 3}, "shares_of_the_highest_filled_state_percent": {"Np 5f": 60, "S 3p": 28, "Np 6d": 8, "the rest": 3}, "shares_of_the_lowest_empty_state_percent": {"Np 5f": 54, "S 3p": 40, "Np 6d": 3, "the rest": 4}}, "structure": {"cell": {"a": 6.897, "b": 11.823, "c": 7.586, "beta": 106.3}, "sites": [["K", "4g", 0, 0.158, 0], ["Li", "2c", 0, 0, 0.5], ["Np", "4h", 0, 0.333, 0.5], ["S", "4i", 0.2856, 0, 0.31], ["S", "8j", 0.2338, 0.1758, 0.6968]], "relaxed_in": "r²SCAN+rVV10", "starting_structure": "a calculated one from the Alexandria database"}, "ground_state": {"method": "r²SCAN+rVV10", "program": "our DFT code", "energy_above_hull_meV_per_atom": 77, "magnetic_order": "antiferromagnetic"}, "repeats": [{"of": "the analysis of the shells", "report": ["Where the record gives no value, any figure that this repeat has for it isn't a value either.", "Our own script projected VASP's r²SCAN+rVV10 states of our DFT code's structure on free atoms' orbitals, made orthogonal by Löwdin's method, so counts and shares are approximate.", "Filled states per atom, of the shells that this analysis covers, with their centre, and in brackets their mean energies around the 10% and the 90% mark: K 3p, 6.0 electrons at −13.46 eV (−13.59 to −13.19); Np 6d, 2.5 electrons at −4.37 eV (−11.97 to −1.83); Np 5f, 3.9 electrons at −1.12 eV (−2.24 to −0.19); S 3p, 4.6 electrons at −2.14 eV (−3.31 to −1.16).", "Energies are from the valence-band top, and states are counted down to −12 eV, or −17 for K 3p, Np 6d and S 3p. A shell may have gaps between its marks, and a little weight in a distant band can pull either one far out. The d shell of Np is wide enough to take in part of its neighbours' states, so its count can be too high.", "The highest energy at which K 3p holds most of the states is −13.30 eV, and the next band begins 0.60 eV above that.", "In reality the 5f states of Np are much changed by spin–orbit coupling and by correlation, which are left out, so their figures are only a rough guide."]}, {"of": "the analysis of the band edges", "report": ["Where the record gives no value, any figure that this repeat has for it isn't a value either.", "Our own script projected VASP's r²SCAN+rVV10 states of our DFT code's structure on free atoms' orbitals, made orthogonal by Löwdin's method, so counts and shares are approximate.", "States within 0.3 eV of the valence-band top: 70% Np 5f, 24% S 3p, 3% Np 6d and 3% in other orbitals. The highest filled state itself is 66% Np 5f, 30% S 3p and 2% Np 6d.", "States within 0.3 eV of the conduction-band bottom: 76% Np 5f, 20% S 3p and 2% Np 6d. The lowest empty state itself is 58% Np 5f, 36% S 3p, 3% Np 6d and 3% in other orbitals.", "The analysis covers only Np 6d, Np 5f and S 3p, so any other shell, such as the s of K, Li and Np, counts among the other orbitals, however large its part.", "In reality the 5f states of Np are much changed by spin–orbit coupling and by correlation, which are left out, so their figures are only a rough guide."]}], "notes_on_the_results": {"notes": ["Part of Np 6d lies far down, among the s bands, which pull its lower mark down to −11.9 eV, and can pull its centre too, which comes out at −4.27 eV, so neither is given as a value.", "The highest energy at which K 3p holds most of the states is −13.26 eV, and the next band begins 0.65 eV above that."]}, "run_times": {"this_property": ["Our DFT code, r²SCAN+rVV10 single point with density of states (22 atoms, 60 k-points, 320-point k-mesh for the density of states, spin-polarised): 16 min on 16 vCPUs (Intel Xeon)."]}}